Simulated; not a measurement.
{"material": "amorphous AlLuO₃ on 4H-SiC", "family": "amorphous insulators on GaN and silicon carbide", "design": {"channel": "4H-SiC", "host": "Lu", "guest": "Al", "share": 0.5, "nitrogen": 0}, "what": "one periodic stack of amorphous AlLuO₃ and 4H-SiC(0001), with two interfaces", "formula": "Al21Lu21C120H24O75Si120", "method": "Quenched from the melt with the learned potential PET-MAD, and partly relaxed in r²SCAN with the channel's inner planes held. The barriers use this stack's line-up, HSE06 edges for the channel, and dielectric-dependent PBE0 edges for the vibrating glass. The channel is two mirrored halves, whose backs are capped with hydrogen and face each other across a gap.", "check_against_measurements": {"summary": "Barriers for holes were compared with 18 photoemission values from three groups, mostly of simple oxides on GaN. A change of insulator within one group's values was 0.63 eV off, against 1.03 eV for predicting no change, but among the metal oxides alone it was hardly better than predicting no change. Barriers for electrons failed the same check (1.6 eV off, no better than no change), and oxynitrides, the interface's own dipole and the other properties are unchecked.", "properties": {"barrier for holes": {"bar": "missed, with an error in a change of 0.63 eV, where 0.5 was allowed and predicting no change gives 1.03", "least_change_taken_as_resolved": "0.65 eV"}}, "failed": {"barrier for electrons": "an error in a change of 1.63 eV, against a bar of 0.50 and 1.60 for predicting no change"}}, "known_limit": "Against 12 measured cases on GaN and SiC, ten of this method's conduction edges were within about 0.8 eV, as often high as low. MgO's was about 3 eV too low, and that of an oxide of Al and Ti 1.5 eV too high. So a change in the barrier for electrons between insulators was no better than predicting none.", "caveats": ["By our own rule, a cell is partly crystallised if its cations' strongest Bragg peak is over half a perfect crystal's. Glassy ones have 0.15 to 0.4 of it, and some lie between.", "The hybrid's gaps of these glasses can miss those of real films by about 2 eV either way. Silica's is 9.9 eV against a measured 8.9 (Afanas'ev and Stesmans, 2000), and MgO's barriers on GaN are 2.3 eV for holes and 0.1 for electrons, against a measured 1.2 and 2.8 (Supardan and colleagues, 2019)."], "against_photoemission": "This very pair wasn't compared. In the check's Al₂O₃ on 4H-SiC, the insulator's conduction edge over the channel's valence edge is 0.82 eV below one group's measured value, and the barrier for holes is 0.71 eV above one group's measured value. In the check's Al₂Hf₂O₇ on 4H-SiC, the insulator's conduction edge over the channel's valence edge is 0.24 eV below one group's measured value, and the barrier for holes is 1.01 eV above one group's measured value. This design may miss by another amount.", "quench_ps": 13.8, "partly_crystallised": false, "strongest_bragg_peak_of_the_cations": 0.222, "barriers_ev": {"electrons": 1.11, "holes": 2.149}, "r2scan_gap_at_one_k_point_ev": 3.122, "largest_force_left_ev_angstrom": 0.029, "structure_from_learned_potential": {"lattice_angstrom": [[9.228, 5.328, 0.0], [-9.228, 5.328, 0.0], [0.0, 0.0, 44.966]], "sites_fractional": [["Si", 0.0047, 0.5045, 0.6068], ["Si", 0.166, 0.8371, 0.6114], ["Si", 0.9987, 0.0012, 0.6107], ["Si", 0.1678, 0.3331, 0.6092], ["Si", 0.3358, 0.6684, 0.6076], ["Si", 0.331, 0.1659, 0.6098], ["Si", 0.4997, 0.4968, 0.6094], ["Si", 0.6618, 0.8334, 0.6101], ["Si", 0.4959, 0.9973, 0.6106], ["Si", 0.6714, 0.3358, 0.6085], ["Si", 0.8344, 0.6706, 0.609], ["Si", 0.8334, 0.1681, 0.6094], ["C", 0.1697, 0.6716, 0.5953], ["C", 0.3329, 0.0013, 0.5961], ["C", 0.165, 0.1663, 0.5956], ["C", 0.3345, 0.4991, 0.5955], ["C", 0.4999, 0.835, 0.5946], ["C", 0.5017, 0.3322, 0.5958], ["C", 0.6641, 0.6668, 0.5961], ["C", 0.8314, 0.0001, 0.5966], ["C", 0.6658, 0.1664, 0.5965], ["C", 0.8353, 0.5028, 0.5947], ["C", 0.9998, 0.836, 0.5959], ["C", 0.001, 0.3331, 0.5952], ["Si", 0.1673, 0.6683, 0.5533], ["Si", 0.333, 0.0, 0.554], ["Si", 0.166, 0.1661, 0.5536], ["Si", 0.3338, 0.4997, 0.5532], ["Si", 0.5001, 0.8339, 0.5531], ["Si", 0.5003, 0.3329, 0.5534], ["Si", 0.6658, 0.6668, 0.5537], ["Si", 0.833, 0.9999, 0.5539], ["Si", 0.6661, 0.1663, 0.5537], ["Si", 0.8334, 0.5006, 0.5529], ["Si", 0.0003, 0.8342, 0.5538], ["Si", 0.0002, 0.3327, 0.5531], ["C", 0.1667, 0.5, 0.5396], ["C", 0.3333, 0.8333, 0.5396], ["C", 0.1667, 1.0, 0.5396], ["C", 0.3333, 0.3333, 0.5396], ["C", 0.5, 0.6667, 0.5396], ["C", 0.5, 0.1667, 0.5396], ["C", 0.6667, 0.5, 0.5396], ["C", 0.8333, 0.8333, 0.5396], ["C", 0.6667, 1.0, 0.5396], ["C", 0.8333, 0.3333, 0.5396], ["C", 0.0, 0.6667, 0.5396], ["C", 0.0, 0.1667, 0.5396], ["Si", 0.1667, 0.5, 0.4975], ["Si", 0.3333, 0.8333, 0.4975], ["Si", 0.1667, 1.0, 0.4975], ["Si", 0.3333, 0.3333, 0.4975], ["Si", 0.5, 0.6667, 0.4975], ["Si", 0.5, 0.1667, 0.4975], ["Si", 0.6667, 0.5, 0.4975], ["Si", 0.8333, 0.8333, 0.4975], ["Si", 0.6667, 1.0, 0.4975], ["Si", 0.8333, 0.3333, 0.4975], ["Si", 0.0, 0.6667, 0.4975], ["Si", 0.0, 0.1667, 0.4975], ["C", 0.1667, 0.6667, 0.4834], ["C", 0.3333, 0.0, 0.4834], ["C", 0.1667, 0.1667, 0.4834], ["C", 0.3333, 0.5, 0.4834], ["C", 0.5, 0.8333, 0.4834], ["C", 0.5, 0.3333, 0.4834], ["C", 0.6667, 0.6667, 0.4834], ["C", 0.8333, 0.0, 0.4834], ["C", 0.6667, 0.1667, 0.4834], ["C", 0.8333, 0.5, 0.4834], ["C", 0.0, 0.8333, 0.4834], ["C", 0.0, 0.3333, 0.4834], ["Si", 0.1667, 0.6667, 0.4414], ["Si", 0.3333, 0.0, 0.4414], ["Si", 0.1667, 0.1667, 0.4414], ["Si", 0.3333, 0.5, 0.4414], ["Si", 0.5, 0.8333, 0.4414], ["Si", 0.5, 0.3333, 0.4414], ["Si", 0.6667, 0.6667, 0.4414], ["Si", 0.8333, 0.0, 0.4414], ["Si", 0.6667, 0.1667, 0.4414], ["Si", 0.8333, 0.5, 0.4414], ["Si", 0.0, 0.8333, 0.4414], ["Si", 0.0, 0.3333, 0.4414], ["C", 1.0, 0.5, 0.4276], ["C", 0.1667, 0.8333, 0.4276], ["C", 0.0, 0.0, 0.4276], ["C", 0.1667, 0.3333, 0.4276], ["C", 0.3333, 0.6667, 0.4276], ["C", 0.3333, 0.1667, 0.4276], ["C", 0.5, 0.5, 0.4276], ["C", 0.6667, 0.8333, 0.4276], ["C", 0.5, 1.0, 0.4276], ["C", 0.6667, 0.3333, 0.4276], ["C", 0.8333, 0.6667, 0.4276], ["C", 0.8333, 0.1667, 0.4276], ["Si", 1.0, 0.5, 0.3855], ["Si", 0.1667, 0.8333, 0.3855], ["Si", 0.0, 0.0, 0.3855], ["Si", 0.1667, 0.3333, 0.3855], ["Si", 0.3333, 0.6667, 0.3855], ["Si", 0.3333, 0.1667, 0.3855], ["Si", 0.5, 0.5, 0.3855], ["Si", 0.6667, 0.8333, 0.3855], ["Si", 0.5, 1.0, 0.3855], ["Si", 0.6667, 0.3333, 0.3855], ["Si", 0.8333, 0.6667, 0.3855], ["Si", 0.8333, 0.1667, 0.3855], ["C", 0.1667, 0.6667, 0.3714], ["C", 0.3333, 0.0, 0.3714], ["C", 0.1667, 0.1667, 0.3714], ["C", 0.3333, 0.5, 0.3714], ["C", 0.5, 0.8333, 0.3714], ["C", 0.5, 0.3333, 0.3714], ["C", 0.6667, 0.6667, 0.3714], ["C", 0.8333, 0.0, 0.3714], ["C", 0.6667, 0.1667, 0.3714], ["C", 0.8333, 0.5, 0.3714], ["C", 0.0, 0.8333, 0.3714], ["C", 0.0, 0.3333, 0.3714], ["H", 0.1667, 0.6667, 0.3476], ["H", 0.3333, 0.0, 0.3476], ["H", 0.1667, 0.1667, 0.3476], ["H", 0.3333, 0.5, 0.3476], ["H", 0.5, 0.8333, 0.3476], ["H", 0.5, 0.3333, 0.3476], ["H", 0.6667, 0.6667, 0.3476], ["H", 0.8333, 0.0, 0.3476], ["H", 0.6667, 0.1667, 0.3476], ["H", 0.8333, 0.5, 0.3476], ["H", 0.0, 0.8333, 0.3476], ["H", 0.0, 0.3333, 0.3476], ["Si", 0.997, 0.5012, 0.0007], ["Si", 0.1652, 0.833, 0.9983], ["Si", 0.0039, 0.011, 0.9998], ["Si", 0.1693, 0.3406, 0.0003], ["Si", 0.338, 0.6765, 0.0004], ["Si", 0.3318, 0.1732, 0.9989], ["Si", 0.4995, 0.5045, 1.0], ["Si", 0.6664, 0.8404, 0.0004], ["Si", 0.4991, 0.0058, 0.0009], ["Si", 0.6617, 0.3356, 0.0009], ["Si", 0.8341, 0.6756, 0.9988], ["Si", 0.8306, 0.1726, 0.0005], ["C", 0.1663, 0.6683, 0.0136], ["C", 0.3304, 0.0035, 0.0125], ["C", 0.1686, 0.174, 0.0143], ["C", 0.3346, 0.5073, 0.0138], ["C", 0.5011, 0.8403, 0.0148], ["C", 0.4976, 0.3375, 0.0144], ["C", 0.6663, 0.6722, 0.0132], ["C", 0.834, 0.0058, 0.0136], ["C", 0.6655, 0.1712, 0.0148], ["C", 0.8313, 0.5048, 0.0132], ["C", 0.002, 0.8403, 0.0129], ["C", 0.9995, 0.3361, 0.0138], ["Si", 0.1667, 0.6669, 0.0559], ["Si", 0.3323, 0.0005, 0.0554], ["Si", 0.1672, 0.1678, 0.0561], ["Si", 0.3336, 0.5012, 0.056], ["Si", 0.5002, 0.8343, 0.0565], ["Si", 0.4993, 0.3338, 0.0561], ["Si", 0.6667, 0.6675, 0.0557], ["Si", 0.8335, 0.0009, 0.0559], ["Si", 0.6665, 0.1673, 0.0565], ["Si", 0.8329, 0.5011, 0.0557], ["Si", 0.0006, 0.8347, 0.0554], ["Si", 1.0, 0.3336, 0.0561], ["C", 0.1667, 0.5, 0.0699], ["C", 0.3333, 0.8333, 0.0699], ["C", 0.1667, 1.0, 0.0699], ["C", 0.3333, 0.3333, 0.0699], ["C", 0.5, 0.6667, 0.0699], ["C", 0.5, 0.1667, 0.0699], ["C", 0.6667, 0.5, 0.0699], ["C", 0.8333, 0.8333, 0.0699], ["C", 0.6667, 1.0, 0.0699], ["C", 0.8333, 0.3333, 0.0699], ["C", 0.0, 0.6667, 0.0699], ["C", 0.0, 0.1667, 0.0699], ["Si", 0.1667, 0.5, 0.112], ["Si", 0.3333, 0.8333, 0.112], ["Si", 0.1667, 1.0, 0.112], ["Si", 0.3333, 0.3333, 0.112], ["Si", 0.5, 0.6667, 0.112], ["Si", 0.5, 0.1667, 0.112], ["Si", 0.6667, 0.5, 0.112], ["Si", 0.8333, 0.8333, 0.112], ["Si", 0.6667, 1.0, 0.112], ["Si", 0.8333, 0.3333, 0.112], ["Si", 0.0, 0.6667, 0.112], ["Si", 0.0, 0.1667, 0.112], ["C", 0.1667, 0.6667, 0.126], ["C", 0.3333, 0.0, 0.126], ["C", 0.1667, 0.1667, 0.126], ["C", 0.3333, 0.5, 0.126], ["C", 0.5, 0.8333, 0.126], ["C", 0.5, 0.3333, 0.126], ["C", 0.6667, 0.6667, 0.126], ["C", 0.8333, 0.0, 0.126], ["C", 0.6667, 0.1667, 0.126], ["C", 0.8333, 0.5, 0.126], ["C", 0.0, 0.8333, 0.126], ["C", 0.0, 0.3333, 0.126], ["Si", 0.1667, 0.6667, 0.168], ["Si", 0.3333, 0.0, 0.168], ["Si", 0.1667, 0.1667, 0.168], ["Si", 0.3333, 0.5, 0.168], ["Si", 0.5, 0.8333, 0.168], ["Si", 0.5, 0.3333, 0.168], ["Si", 0.6667, 0.6667, 0.168], ["Si", 0.8333, 0.0, 0.168], ["Si", 0.6667, 0.1667, 0.168], ["Si", 0.8333, 0.5, 0.168], ["Si", 0.0, 0.8333, 0.168], ["Si", 0.0, 0.3333, 0.168], ["C", 1.0, 0.5, 0.1819], ["C", 0.1667, 0.8333, 0.1819], ["C", 0.0, 0.0, 0.1819], ["C", 0.1667, 0.3333, 0.1819], ["C", 0.3333, 0.6667, 0.1819], ["C", 0.3333, 0.1667, 0.1819], ["C", 0.5, 0.5, 0.1819], ["C", 0.6667, 0.8333, 0.1819], ["C", 0.5, 1.0, 0.1819], ["C", 0.6667, 0.3333, 0.1819], ["C", 0.8333, 0.6667, 0.1819], ["C", 0.8333, 0.1667, 0.1819], ["Si", 1.0, 0.5, 0.224], ["Si", 0.1667, 0.8333, 0.224], ["Si", 0.0, 0.0, 0.224], ["Si", 0.1667, 0.3333, 0.224], ["Si", 0.3333, 0.6667, 0.224], ["Si", 0.3333, 0.1667, 0.224], ["Si", 0.5, 0.5, 0.224], ["Si", 0.6667, 0.8333, 0.224], ["Si", 0.5, 1.0, 0.224], ["Si", 0.6667, 0.3333, 0.224], ["Si", 0.8333, 0.6667, 0.224], ["Si", 0.8333, 0.1667, 0.224], ["C", 0.1667, 0.6667, 0.238], ["C", 0.3333, 0.0, 0.238], ["C", 0.1667, 0.1667, 0.238], ["C", 0.3333, 0.5, 0.238], ["C", 0.5, 0.8333, 0.238], ["C", 0.5, 0.3333, 0.238], ["C", 0.6667, 0.6667, 0.238], ["C", 0.8333, 0.0, 0.238], ["C", 0.6667, 0.1667, 0.238], ["C", 0.8333, 0.5, 0.238], ["C", 0.0, 0.8333, 0.238], ["C", 0.0, 0.3333, 0.238], ["H", 0.1667, 0.6667, 0.2618], ["H", 0.3333, 0.0, 0.2618], ["H", 0.1667, 0.1667, 0.2618], ["H", 0.3333, 0.5, 0.2618], ["H", 0.5, 0.8333, 0.2618], ["H", 0.5, 0.3333, 0.2618], ["H", 0.6667, 0.6667, 0.2618], ["H", 0.8333, 0.0, 0.2618], ["H", 0.6667, 0.1667, 0.2618], ["H", 0.8333, 0.5, 0.2618], ["H", 0.0, 0.8333, 0.2618], ["H", 0.0, 0.3333, 0.2618], ["O", 0.0078, 0.4963, 0.6431], ["Lu", 0.5227, 0.4818, 0.7841], ["O", 0.3976, 0.3975, 0.8263], ["O", 0.1845, 0.344, 0.6461], ["O", 0.3432, 0.3327, 0.9175], ["O", 0.2019, 0.0898, 0.8446], ["O", 0.835, 0.1837, 0.6469], ["Al", 0.8217, 0.6795, 0.925], ["O", 0.2776, 0.7042, 0.756], ["Lu", 0.8181, 0.9966, 0.6779], ["O", 0.3695, 0.4987, 0.7514], ["O", 0.8404, 0.6907, 0.9632], ["Al", 0.503, 0.355, 0.9408], ["O", 0.6006, 0.9213, 0.7579], ["O", 0.9904, 0.4938, 0.9637], ["O", 0.9623, 0.8518, 0.7681], ["O", 0.6785, 0.7037, 0.746], ["Al", 0.5162, 0.8605, 0.9429], ["O", 0.327, 0.7257, 0.6971], ["Lu", 0.155, 0.7077, 0.8715], ["Lu", 0.1272, 0.9679, 0.6803], ["O", 0.6002, 0.056, 0.8198], ["O", 0.4216, 0.655, 0.7957], ["Al", 0.9827, 0.3647, 0.9327], ["O", 0.0244, 0.7361, 0.8407], ["Al", 0.0975, 0.262, 0.7755], ["Lu", 0.841, 0.0183, 0.9342], ["O", 0.9294, 0.1143, 0.7825], ["Lu", 0.7872, 0.6534, 0.8449], ["O", 0.8883, 0.8976, 0.8336], ["O", 0.2152, 0.2129, 0.7589], ["Al", 0.2525, 0.5406, 0.7725], ["O", 0.5931, 0.8988, 0.6978], ["O", 0.3646, 0.6996, 0.9637], ["O", 0.9563, 0.3977, 0.6939], ["O", 0.4113, 0.9796, 0.7306], ["O", 0.1572, 0.5186, 0.8558], ["O", 0.4762, 0.2484, 0.7953], ["O", 0.2634, 0.1931, 0.7], ["O", 0.5407, 0.2289, 0.9151], ["Lu", 0.8324, 0.9421, 0.7504], ["Lu", 0.3579, 0.118, 0.7575], ["Al", 0.2649, 0.8023, 0.7248], ["O", 0.6353, 0.3137, 0.9648], ["O", 0.4895, 0.9794, 0.6466], ["O", 0.0147, 0.0435, 0.9638], ["Lu", 0.8873, 0.3252, 0.7366], ["O", 0.4917, 0.7363, 0.9115], ["Al", 0.3724, 0.2223, 0.8291], ["O", 0.5893, 0.6572, 0.8594], ["O", 0.6635, 0.8567, 0.9638], ["O", 0.0975, 0.3944, 0.7511], ["O", 0.6671, 0.506, 0.9184], ["O", 0.3306, 0.4508, 0.695], ["Al", 0.6071, 0.0338, 0.7257], ["Lu", 0.3283, 0.1147, 0.8926], ["O", 0.9915, 0.0058, 0.6473], ["O", 0.2811, 0.954, 0.7904], ["Lu", 0.4292, 0.8719, 0.7954], ["Al", 0.3179, 0.3171, 0.6674], ["O", 0.8191, 0.4819, 0.7469], ["Al", 0.7073, 0.386, 0.899], ["O", 0.6371, 0.0186, 0.9199], ["Lu", 0.1835, 0.5179, 0.6765], ["O", 0.5082, 0.0078, 0.9642], ["O", 0.6461, 0.838, 0.6466], ["O", 0.1108, 0.8056, 0.714], ["O", 0.1607, 0.8465, 0.6469], ["Al", 0.6412, 0.7915, 0.8859], ["O", 0.9985, 0.2056, 0.8496], ["Lu", 0.68, 0.3176, 0.8232], ["O", 0.483, 0.1874, 0.8543], ["Lu", 0.0056, 0.0389, 0.8699], ["O", 0.3154, 0.9136, 0.891], ["O", 0.8117, 0.3229, 0.9174], ["O", 0.8145, 0.1041, 0.7211], ["Lu", 0.4954, 0.7137, 0.7327], ["O", 0.5024, 0.4717, 0.647], ["O", 0.8202, 0.184, 0.9636], ["Al", 0.656, 0.3865, 0.7265], ["O", 0.9131, 0.9056, 0.706], ["O", 0.8191, 0.6614, 0.645], ["O", 0.1399, 0.5445, 0.9196], ["O", 0.7537, 0.4471, 0.8631], ["O", 0.8011, 0.8208, 0.9063], ["Lu", 0.8073, 0.0692, 0.8237], ["O", 0.329, 0.1916, 0.9623], ["Al", 0.1667, 0.1936, 0.9386], ["Lu", 0.5158, 0.9881, 0.8659], ["O", 0.7122, 0.5297, 0.8074], ["O", 0.6514, 0.2203, 0.7237], ["O", 0.8721, 0.3125, 0.8176], ["O", 0.0174, 0.2253, 0.9199], ["O", 0.7073, 0.9602, 0.8675], ["Al", 0.0421, 0.3721, 0.8338], ["O", 0.7024, 0.514, 0.6983], ["O", 0.4926, 0.4954, 0.9634], ["O", 0.1604, 0.8074, 0.9625], ["O", 0.3209, 0.1752, 0.6459], ["O", 0.4889, 0.3501, 0.7406], ["Al", 0.473, 0.8281, 0.6661], ["O", 0.9771, 0.6754, 0.9111], ["O", 0.3725, 0.7951, 0.8426], ["O", 0.6996, 0.3585, 0.6468], ["O", 0.1658, 0.4068, 0.803], ["O", 0.1773, 0.3488, 0.9636], ["Al", 0.8577, 0.3505, 0.6611], ["Lu", 0.0735, 0.9007, 0.8092], ["Al", 0.677, 0.511, 0.6613], ["O", 0.123, 0.0577, 0.9096], ["Al", 0.3195, 0.342, 0.7275], ["O", 0.345, 0.6703, 0.6441], ["Lu", 0.3365, 0.5273, 0.9317], ["Al", 0.6539, 0.1758, 0.9404], ["Lu", 0.8884, 0.7037, 0.7319], ["Lu", 0.3758, 0.58, 0.8397], ["Al", 0.0786, 0.6546, 0.9398]]}, "structure_after_r2scan": {"lattice_angstrom": [[9.228, 5.328, 0.0], [-9.228, 5.328, 0.0], [0.0, 0.0, 44.966]], "sites_fractional": [["Si", 0.0033, 0.4997, 0.6073], ["Si", 0.1648, 0.8318, 0.6113], ["Si", 0.9981, 0.9964, 0.6108], ["Si", 0.1674, 0.3286, 0.6091], ["Si", 0.334, 0.6633, 0.6076], ["Si", 0.3314, 0.1618, 0.6097], ["Si", 0.4992, 0.4927, 0.6095], ["Si", 0.6605, 0.828, 0.6097], ["Si", 0.4945, 0.9918, 0.6109], ["Si", 0.6703, 0.3303, 0.6082], ["Si", 0.8326, 0.6648, 0.6095], ["Si", 0.8321, 0.1625, 0.6095], ["C", 0.1681, 0.6666, 0.5954], ["C", 0.3323, 0.997, 0.5962], ["C", 0.1647, 0.1622, 0.5956], ["C", 0.3339, 0.4951, 0.5955], ["C", 0.4984, 0.8303, 0.5945], ["C", 0.5014, 0.3287, 0.5957], ["C", 0.6637, 0.6627, 0.5961], ["C", 0.8309, 0.9959, 0.5966], ["C", 0.6645, 0.1612, 0.5964], ["C", 0.8348, 0.4988, 0.5948], ["C", 0.9983, 0.831, 0.5961], ["C", 0.0002, 0.329, 0.5954], ["Si", 0.167, 0.6675, 0.5534], ["Si", 0.333, 0.9993, 0.5541], ["Si", 0.1658, 0.1654, 0.5537], ["Si", 0.3338, 0.4991, 0.5534], ["Si", 0.4997, 0.8331, 0.5532], ["Si", 0.5003, 0.3324, 0.5535], ["Si", 0.6657, 0.666, 0.5538], ["Si", 0.8329, 0.9993, 0.554], ["Si", 0.6657, 0.1652, 0.5538], ["Si", 0.8336, 0.5002, 0.5531], ["Si", 0.9998, 0.8331, 0.554], ["Si", 0.0001, 0.332, 0.5533], ["C", 0.1667, 0.5, 0.5396], ["C", 0.3333, 0.8333, 0.5396], ["C", 0.1667, 1.0, 0.5396], ["C", 0.3333, 0.3333, 0.5396], ["C", 0.5, 0.6667, 0.5396], ["C", 0.5, 0.1667, 0.5396], ["C", 0.6667, 0.5, 0.5396], ["C", 0.8333, 0.8333, 0.5396], ["C", 0.6667, 1.0, 0.5396], ["C", 0.8333, 0.3333, 0.5396], ["C", 0.0, 0.6667, 0.5396], ["C", 0.0, 0.1667, 0.5396], ["Si", 0.1667, 0.5, 0.4975], ["Si", 0.3333, 0.8333, 0.4975], ["Si", 0.1667, 1.0, 0.4975], ["Si", 0.3333, 0.3333, 0.4975], ["Si", 0.5, 0.6667, 0.4975], ["Si", 0.5, 0.1667, 0.4975], ["Si", 0.6667, 0.5, 0.4975], ["Si", 0.8333, 0.8333, 0.4975], ["Si", 0.6667, 1.0, 0.4975], ["Si", 0.8333, 0.3333, 0.4975], ["Si", 0.0, 0.6667, 0.4975], ["Si", 0.0, 0.1667, 0.4975], ["C", 0.1667, 0.6667, 0.4834], ["C", 0.3333, 0.0, 0.4834], ["C", 0.1667, 0.1667, 0.4834], ["C", 0.3333, 0.5, 0.4834], ["C", 0.5, 0.8333, 0.4834], ["C", 0.5, 0.3333, 0.4834], ["C", 0.6667, 0.6667, 0.4834], ["C", 0.8333, 0.0, 0.4834], ["C", 0.6667, 0.1667, 0.4834], ["C", 0.8333, 0.5, 0.4834], ["C", 0.0, 0.8333, 0.4834], ["C", 0.0, 0.3333, 0.4834], ["Si", 0.1667, 0.6667, 0.4414], ["Si", 0.3333, 0.0, 0.4414], ["Si", 0.1667, 0.1667, 0.4414], ["Si", 0.3333, 0.5, 0.4414], ["Si", 0.5, 0.8333, 0.4414], ["Si", 0.5, 0.3333, 0.4414], ["Si", 0.6667, 0.6667, 0.4414], ["Si", 0.8333, 0.0, 0.4414], ["Si", 0.6667, 0.1667, 0.4414], ["Si", 0.8333, 0.5, 0.4414], ["Si", 0.0, 0.8333, 0.4414], ["Si", 0.0, 0.3333, 0.4414], ["C", 1.0, 0.5, 0.4276], ["C", 0.1667, 0.8333, 0.4276], ["C", 0.0, 0.0, 0.4276], ["C", 0.1667, 0.3333, 0.4276], ["C", 0.3333, 0.6667, 0.4276], ["C", 0.3333, 0.1667, 0.4276], ["C", 0.5, 0.5, 0.4276], ["C", 0.6667, 0.8333, 0.4276], ["C", 0.5, 1.0, 0.4276], ["C", 0.6667, 0.3333, 0.4276], ["C", 0.8333, 0.6667, 0.4276], ["C", 0.8333, 0.1667, 0.4276], ["Si", 1.0, 0.5, 0.3855], ["Si", 0.1667, 0.8333, 0.3855], ["Si", 0.0, 0.0, 0.3855], ["Si", 0.1667, 0.3333, 0.3855], ["Si", 0.3333, 0.6667, 0.3855], ["Si", 0.3333, 0.1667, 0.3855], ["Si", 0.5, 0.5, 0.3855], ["Si", 0.6667, 0.8333, 0.3855], ["Si", 0.5, 1.0, 0.3855], ["Si", 0.6667, 0.3333, 0.3855], ["Si", 0.8333, 0.6667, 0.3855], ["Si", 0.8333, 0.1667, 0.3855], ["C", 0.1667, 0.6667, 0.3714], ["C", 0.3333, 0.0, 0.3714], ["C", 0.1667, 0.1667, 0.3714], ["C", 0.3333, 0.5, 0.3714], ["C", 0.5, 0.8333, 0.3714], ["C", 0.5, 0.3333, 0.3714], ["C", 0.6667, 0.6667, 0.3714], ["C", 0.8333, 0.0, 0.3714], ["C", 0.6667, 0.1667, 0.3714], ["C", 0.8333, 0.5, 0.3714], ["C", 0.0, 0.8333, 0.3714], ["C", 0.0, 0.3333, 0.3714], ["H", 0.1667, 0.6667, 0.3476], ["H", 0.3333, 0.0, 0.3476], ["H", 0.1667, 0.1667, 0.3476], ["H", 0.3333, 0.5, 0.3476], ["H", 0.5, 0.8333, 0.3476], ["H", 0.5, 0.3333, 0.3476], ["H", 0.6667, 0.6667, 0.3476], ["H", 0.8333, 0.0, 0.3476], ["H", 0.6667, 0.1667, 0.3476], ["H", 0.8333, 0.5, 0.3476], ["H", 0.0, 0.8333, 0.3476], ["H", 0.0, 0.3333, 0.3476], ["Si", 0.9982, 0.4993, 0.0007], ["Si", 0.1656, 0.8308, 0.9982], ["Si", 0.0039, 0.0085, 0.9997], ["Si", 0.1696, 0.3383, 0.0004], ["Si", 0.3387, 0.6741, 0.0003], ["Si", 0.3321, 0.1704, 0.9991], ["Si", 0.5005, 0.502, 1.0], ["Si", 0.6675, 0.8382, 0.0003], ["Si", 0.4997, 0.0031, 0.001], ["Si", 0.6623, 0.3331, 0.0011], ["Si", 0.8344, 0.6724, 0.9989], ["Si", 0.8309, 0.1698, 0.0006], ["C", 0.1671, 0.6665, 0.0136], ["C", 0.3311, 0.0013, 0.0125], ["C", 0.1688, 0.1716, 0.0143], ["C", 0.3354, 0.5053, 0.0138], ["C", 0.5018, 0.8381, 0.0148], ["C", 0.4983, 0.3354, 0.0145], ["C", 0.6669, 0.6701, 0.0132], ["C", 0.8345, 0.0036, 0.0137], ["C", 0.6659, 0.169, 0.0149], ["C", 0.8322, 0.5025, 0.0132], ["C", 0.0022, 0.8382, 0.0128], ["C", 0.0, 0.3342, 0.0138], ["Si", 0.1668, 0.6665, 0.0558], ["Si", 0.3323, 0.0001, 0.0553], ["Si", 0.1672, 0.1674, 0.056], ["Si", 0.3337, 0.501, 0.0559], ["Si", 0.5003, 0.834, 0.0563], ["Si", 0.4993, 0.3334, 0.0561], ["Si", 0.6667, 0.6672, 0.0556], ["Si", 0.8335, 0.0005, 0.0558], ["Si", 0.6664, 0.1668, 0.0564], ["Si", 0.833, 0.5006, 0.0556], ["Si", 0.0007, 0.8344, 0.0552], ["Si", 1.0, 0.3332, 0.056], ["C", 0.1667, 0.5, 0.0699], ["C", 0.3333, 0.8333, 0.0699], ["C", 0.1667, 1.0, 0.0699], ["C", 0.3333, 0.3333, 0.0699], ["C", 0.5, 0.6667, 0.0699], ["C", 0.5, 0.1667, 0.0699], ["C", 0.6667, 0.5, 0.0699], ["C", 0.8333, 0.8333, 0.0699], ["C", 0.6667, 1.0, 0.0699], ["C", 0.8333, 0.3333, 0.0699], ["C", 0.0, 0.6667, 0.0699], ["C", 0.0, 0.1667, 0.0699], ["Si", 0.1667, 0.5, 0.112], ["Si", 0.3333, 0.8333, 0.112], ["Si", 0.1667, 1.0, 0.112], ["Si", 0.3333, 0.3333, 0.112], ["Si", 0.5, 0.6667, 0.112], ["Si", 0.5, 0.1667, 0.112], ["Si", 0.6667, 0.5, 0.112], ["Si", 0.8333, 0.8333, 0.112], ["Si", 0.6667, 1.0, 0.112], ["Si", 0.8333, 0.3333, 0.112], ["Si", 0.0, 0.6667, 0.112], ["Si", 0.0, 0.1667, 0.112], ["C", 0.1667, 0.6667, 0.126], ["C", 0.3333, 0.0, 0.126], ["C", 0.1667, 0.1667, 0.126], ["C", 0.3333, 0.5, 0.126], ["C", 0.5, 0.8333, 0.126], ["C", 0.5, 0.3333, 0.126], ["C", 0.6667, 0.6667, 0.126], ["C", 0.8333, 0.0, 0.126], ["C", 0.6667, 0.1667, 0.126], ["C", 0.8333, 0.5, 0.126], ["C", 0.0, 0.8333, 0.126], ["C", 0.0, 0.3333, 0.126], ["Si", 0.1667, 0.6667, 0.168], ["Si", 0.3333, 0.0, 0.168], ["Si", 0.1667, 0.1667, 0.168], ["Si", 0.3333, 0.5, 0.168], ["Si", 0.5, 0.8333, 0.168], ["Si", 0.5, 0.3333, 0.168], ["Si", 0.6667, 0.6667, 0.168], ["Si", 0.8333, 0.0, 0.168], ["Si", 0.6667, 0.1667, 0.168], ["Si", 0.8333, 0.5, 0.168], ["Si", 0.0, 0.8333, 0.168], ["Si", 0.0, 0.3333, 0.168], ["C", 1.0, 0.5, 0.1819], ["C", 0.1667, 0.8333, 0.1819], ["C", 0.0, 0.0, 0.1819], ["C", 0.1667, 0.3333, 0.1819], ["C", 0.3333, 0.6667, 0.1819], ["C", 0.3333, 0.1667, 0.1819], ["C", 0.5, 0.5, 0.1819], ["C", 0.6667, 0.8333, 0.1819], ["C", 0.5, 1.0, 0.1819], ["C", 0.6667, 0.3333, 0.1819], ["C", 0.8333, 0.6667, 0.1819], ["C", 0.8333, 0.1667, 0.1819], ["Si", 1.0, 0.5, 0.224], ["Si", 0.1667, 0.8333, 0.224], ["Si", 0.0, 0.0, 0.224], ["Si", 0.1667, 0.3333, 0.224], ["Si", 0.3333, 0.6667, 0.224], ["Si", 0.3333, 0.1667, 0.224], ["Si", 0.5, 0.5, 0.224], ["Si", 0.6667, 0.8333, 0.224], ["Si", 0.5, 1.0, 0.224], ["Si", 0.6667, 0.3333, 0.224], ["Si", 0.8333, 0.6667, 0.224], ["Si", 0.8333, 0.1667, 0.224], ["C", 0.1667, 0.6667, 0.238], ["C", 0.3333, 0.0, 0.238], ["C", 0.1667, 0.1667, 0.238], ["C", 0.3333, 0.5, 0.238], ["C", 0.5, 0.8333, 0.238], ["C", 0.5, 0.3333, 0.238], ["C", 0.6667, 0.6667, 0.238], ["C", 0.8333, 0.0, 0.238], ["C", 0.6667, 0.1667, 0.238], ["C", 0.8333, 0.5, 0.238], ["C", 0.0, 0.8333, 0.238], ["C", 0.0, 0.3333, 0.238], ["H", 0.1667, 0.6667, 0.2618], ["H", 0.3333, 0.0, 0.2618], ["H", 0.1667, 0.1667, 0.2618], ["H", 0.3333, 0.5, 0.2618], ["H", 0.5, 0.8333, 0.2618], ["H", 0.5, 0.3333, 0.2618], ["H", 0.6667, 0.6667, 0.2618], ["H", 0.8333, 0.0, 0.2618], ["H", 0.6667, 0.1667, 0.2618], ["H", 0.8333, 0.5, 0.2618], ["H", 0.0, 0.8333, 0.2618], ["H", 0.0, 0.3333, 0.2618], ["O", 0.0045, 0.4876, 0.6437], ["Lu", 0.4999, 0.4312, 0.7864], ["O", 0.384, 0.3538, 0.8292], ["O", 0.1846, 0.336, 0.6461], ["O", 0.3429, 0.3257, 0.9179], ["O", 0.1884, 0.0412, 0.8435], ["O", 0.8327, 0.1734, 0.6469], ["Al", 0.8228, 0.6664, 0.9254], ["O", 0.2699, 0.6687, 0.7565], ["Lu", 0.8141, 0.9797, 0.6775], ["O", 0.3659, 0.467, 0.7526], ["O", 0.8391, 0.6823, 0.9633], ["Al", 0.5012, 0.3465, 0.9413], ["O", 0.594, 0.8836, 0.7581], ["O", 0.9964, 0.4918, 0.9636], ["O", 0.9512, 0.8151, 0.7677], ["O", 0.6768, 0.6771, 0.7414], ["Al", 0.5172, 0.8542, 0.9428], ["O", 0.3233, 0.7049, 0.6974], ["Lu", 0.1492, 0.6722, 0.8721], ["Lu", 0.1188, 0.9479, 0.6808], ["O", 0.5895, 0.0187, 0.8203], ["O", 0.4097, 0.6145, 0.7979], ["Al", 0.9846, 0.3601, 0.9331], ["O", 0.0114, 0.6943, 0.8412], ["Al", 0.0877, 0.2254, 0.776], ["Lu", 0.8416, 0.0126, 0.933], ["O", 0.9206, 0.0771, 0.7829], ["Lu", 0.7743, 0.615, 0.8441], ["O", 0.8747, 0.8561, 0.8329], ["O", 0.2085, 0.18, 0.7595], ["Al", 0.2458, 0.5058, 0.7734], ["O", 0.5884, 0.8771, 0.6976], ["O", 0.3655, 0.6945, 0.9635], ["O", 0.9534, 0.3791, 0.694], ["O", 0.4068, 0.9486, 0.7323], ["O", 0.1462, 0.4781, 0.857], ["O", 0.4607, 0.2054, 0.797], ["O", 0.2489, 0.1733, 0.6992], ["O", 0.5378, 0.2174, 0.9164], ["Lu", 0.8248, 0.9093, 0.7495], ["Lu", 0.3454, 0.0794, 0.7587], ["Al", 0.2592, 0.7733, 0.7261], ["O", 0.6349, 0.3084, 0.965], ["O", 0.4871, 0.9698, 0.6468], ["O", 0.0135, 0.0392, 0.9636], ["Lu", 0.8843, 0.2986, 0.7363], ["O", 0.4956, 0.7273, 0.9117], ["Al", 0.3598, 0.1786, 0.8311], ["O", 0.5823, 0.624, 0.8611], ["O", 0.6659, 0.8543, 0.9636], ["O", 0.0928, 0.3594, 0.7513], ["O", 0.6669, 0.4952, 0.918], ["O", 0.332, 0.4359, 0.6963], ["Al", 0.6014, 0.0022, 0.7272], ["Lu", 0.326, 0.0826, 0.8963], ["O", 0.9908, 0.9971, 0.6474], ["O", 0.2692, 0.9102, 0.7905], ["Lu", 0.4204, 0.8321, 0.7961], ["Al", 0.3142, 0.3041, 0.6675], ["O", 0.8134, 0.453, 0.7467], ["Al", 0.7026, 0.3695, 0.8997], ["O", 0.6357, 0.012, 0.9193], ["Lu", 0.1804, 0.5024, 0.676], ["O", 0.5102, 0.0031, 0.9643], ["O", 0.6427, 0.8279, 0.6462], ["O", 0.1091, 0.7845, 0.7149], ["O", 0.1584, 0.8351, 0.6469], ["Al", 0.6405, 0.7646, 0.8864], ["O", 0.9913, 0.1625, 0.8498], ["Lu", 0.6688, 0.2762, 0.8241], ["O", 0.4706, 0.1456, 0.8564], ["Lu", 0.9999, 0.9952, 0.8696], ["O", 0.3079, 0.8794, 0.8937], ["O", 0.8119, 0.3152, 0.9183], ["O", 0.8105, 0.0774, 0.7215], ["Lu", 0.4871, 0.6754, 0.7304], ["O", 0.5013, 0.4661, 0.6471], ["O", 0.8193, 0.177, 0.9637], ["Al", 0.6476, 0.3541, 0.7272], ["O", 0.9099, 0.883, 0.7049], ["O", 0.8135, 0.6494, 0.6456], ["O", 0.1418, 0.5402, 0.9188], ["O", 0.7404, 0.4117, 0.8629], ["O", 0.805, 0.8074, 0.9062], ["Lu", 0.7977, 0.0296, 0.8239], ["O", 0.329, 0.1859, 0.9624], ["Al", 0.1659, 0.1888, 0.9383], ["Lu", 0.507, 0.9515, 0.8671], ["O", 0.6958, 0.4868, 0.8071], ["O", 0.6455, 0.1883, 0.7263], ["O", 0.8621, 0.2718, 0.8196], ["O", 0.0191, 0.2215, 0.9206], ["O", 0.7001, 0.9291, 0.8676], ["Al", 0.0337, 0.3307, 0.835], ["O", 0.694, 0.4781, 0.6981], ["O", 0.4939, 0.4901, 0.9634], ["O", 0.1623, 0.8056, 0.9624], ["O", 0.3245, 0.1696, 0.6458], ["O", 0.4785, 0.313, 0.7411], ["Al", 0.4703, 0.8167, 0.6657], ["O", 0.9773, 0.6637, 0.9113], ["O", 0.3613, 0.7567, 0.8443], ["O", 0.6977, 0.3479, 0.6462], ["O", 0.1555, 0.3686, 0.8037], ["O", 0.1783, 0.3459, 0.9637], ["Al", 0.8548, 0.3396, 0.6612], ["Lu", 0.0613, 0.8566, 0.809], ["Al", 0.6726, 0.4961, 0.6614], ["O", 0.1231, 0.049, 0.9099], ["Al", 0.3115, 0.3127, 0.728], ["O", 0.3413, 0.661, 0.6441], ["Lu", 0.3376, 0.519, 0.9321], ["Al", 0.655, 0.1681, 0.9414], ["Lu", 0.8806, 0.6718, 0.7307], ["Lu", 0.3659, 0.5405, 0.8419], ["Al", 0.0858, 0.653, 0.9397]]}, "definitions": "The barrier for holes is the channel's valence edge less the insulator's, and that for electrons is the insulator's conduction edge less the channel's. By our own rule, the glass's valence edge passes over one filled level for every 20 anions, which in oxides usually puts it 0.2 to 0.7 eV under the highest, and with nitrogen can put it further. Its conduction edge passes over up to as many empty levels that are spread over fewer than ten atoms.", "run_times": ["r²SCAN and HSE06 on the channel's crystal (8 atoms): 8 s on 16 vCPUs (Intel Xeon).", "melt, quench and vibrations of the glass with PET-MAD, 6 runs (110 atoms): 2,992 to 3,443 s each on 4 vCPUs (AMD EPYC).", "r²SCAN relaxation of the glass in the DFT code, 6 runs (110 atoms): 153 to 963 s each on 16 vCPUs (AMD EPYC, Intel Xeon).", "levels of the glass in the DFT code, once with HSE06 and twice with dielectric-dependent PBE0, 6 runs (110 atoms): 305 to 1,086 s each on 16 vCPUs (AMD EPYC, Intel Xeon).", "melt and quench of the insulator on the channel with PET-MAD, 10 runs (285 atoms): 688 to 1,460 s each on 16 vCPUs (AMD EPYC, Intel Xeon).", "r²SCAN relaxation of the stack in the DFT code, 10 runs (381 atoms): 177 to 743 s each on 16 vCPUs (AMD EPYC, Intel Xeon)."]}